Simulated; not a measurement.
{"formula": "K3GaO3", "space_group": "C2/m", "property": "Raman spectrum", "method": {"name": "harmonic modes at Γ, from force constants, Born charges and Raman tensors by perturbation theory in r²SCAN, with Placzek's formula for a powder's areas at 532 nm and 300 K, off resonance", "program": "The DFT code, with our own scripts for the modes, their symmetries and their areas", "known_error": "In our tests on 40 insulators, half of 110 measured Raman lines were met within 1.4%, and nine in ten within 7%; the line of largest area was the one that is measured strongest in 8 of 10 crystals (whose spectra we took from memory), and no efficiency was set against a measured one."}, "notes": ["Strongest means of largest area. Widths aren't calculated, and a narrow line may stand taller.", "Only a few kinds of bond are examined in naming a mode's motion, so it may also stretch others.", "The remaining notes are on the crystal's structure and ground state.", "The gap in r²SCAN is typically 20 to 30% too narrow, by our tests."], "caution": "Some of these results are doubtful; see the notes after them.", "structure": {"cell": {"a": 7.108, "b": 11.042, "c": 6.453, "beta": 101.98}, "sites": [["K", "4g", 0, 0.1918, 0], ["K", "4h", 0, 0.2593, 0.5], ["K", "4i", 0.3735, 0, 0.1481], ["Ga", "4i", 0.1706, 0, 0.6471], ["O", "4i", 0.0978, 0, 0.3427], ["O", "8j", 0.2074, 0.3632, 0.2342]], "relaxed_in": "r²SCAN", "starting_structure": "a calculated one from the Materials Project"}, "values": {"lines_allowed_by_symmetry": 21, "strongest_line_cm-1": 649, "strongest_line_percent_of_area": 31, "strongest_line_efficiency_1e-9_per_cm_per_sr": 36, "total_efficiency_1e-9_per_cm_per_sr": 120, "lines": [{"frequency_cm-1": 65, "symmetry": "Bg", "area_percent_of_strongest": 2, "kinetic_energy_and_motion": "K 94%"}, {"frequency_cm-1": 81, "symmetry": "Bg", "area_percent_of_strongest": 5, "kinetic_energy_and_motion": "K 51%, O 47%"}, {"frequency_cm-1": 97, "symmetry": "Bg", "area_percent_of_strongest": 6, "kinetic_energy_and_motion": "K 80%, O 16%"}, {"frequency_cm-1": 102, "symmetry": "Ag", "area_percent_of_strongest": 2, "kinetic_energy_and_motion": "Ga 50%, O 25%, K 25%; turns Ga₂O₆ groups"}, {"frequency_cm-1": 115, "symmetry": "Ag", "area_percent_of_strongest": 2, "kinetic_energy_and_motion": "K 97%"}, {"frequency_cm-1": 124, "symmetry": "Bg", "area_percent_of_strongest": 3, "kinetic_energy_and_motion": "K 54%, O 31%"}, {"frequency_cm-1": 130, "symmetry": "Ag", "area_percent_of_strongest": 13, "kinetic_energy_and_motion": "K 97%"}, {"frequency_cm-1": 143, "symmetry": "Bg", "area_percent_of_strongest": 5, "kinetic_energy_and_motion": "K 62%, Ga 23%, O 15%"}, {"frequency_cm-1": 166, "symmetry": "Ag", "area_percent_of_strongest": 6, "kinetic_energy_and_motion": "K 75%"}, {"frequency_cm-1": 174, "symmetry": "Bg", "area_percent_of_strongest": 7, "kinetic_energy_and_motion": "K 88%"}, {"frequency_cm-1": 187, "symmetry": "Bg", "area_percent_of_strongest": 3, "kinetic_energy_and_motion": "K 66%, O 29%"}, {"frequency_cm-1": 219, "symmetry": "Ag", "area_percent_of_strongest": 13, "kinetic_energy_and_motion": "K 72%, Ga 19%"}, {"frequency_cm-1": 236, "symmetry": "Bg", "area_percent_of_strongest": 19, "kinetic_energy_and_motion": "O 99%; bends Ga₂O₆ groups"}, {"frequency_cm-1": 247, "symmetry": "Bg", "area_percent_of_strongest": 22, "kinetic_energy_and_motion": "O 70%, Ga 25%; bends Ga₂O₆ groups"}, {"frequency_cm-1": 255, "symmetry": "Ag", "area_percent_of_strongest": 13, "kinetic_energy_and_motion": "O 50%, Ga 27%, K 24%; bends Ga₂O₆ groups"}, {"frequency_cm-1": 268, "symmetry": "Ag", "area_percent_of_strongest": 19, "kinetic_energy_and_motion": "O 49%, Ga 44%; bends Ga₂O₆ groups"}, {"frequency_cm-1": 350, "symmetry": "Ag", "area_percent_of_strongest": 5, "kinetic_energy_and_motion": "O 69%, Ga 28%; bends Ga₂O₆ groups"}, {"frequency_cm-1": 448, "symmetry": "Ag", "area_percent_of_strongest": 24, "kinetic_energy_and_motion": "O 96%; stretches Ga–O antisymmetrically"}, {"frequency_cm-1": 586, "symmetry": "Ag", "area_percent_of_strongest": 26, "kinetic_energy_and_motion": "O 93%; stretches Ga–O symmetrically"}, {"frequency_cm-1": 603, "symmetry": "Bg", "area_percent_of_strongest": 33, "kinetic_energy_and_motion": "O 80%, Ga 20%; stretches Ga–O antisymmetrically"}, {"frequency_cm-1": 649, "symmetry": "Ag", "area_percent_of_strongest": 100, "kinetic_energy_and_motion": "O 93%; stretches Ga–O symmetrically"}], "optical_modes_by_where_symmetry_allows_them": {"Raman": "11Ag + 10Bg", "infrared": "7Au + 11Bu"}, "mean_electronic_permittivity": 2.76}, "ground_state": {"method": "r²SCAN", "program": "dft", "energy_above_hull_meV_per_atom": 0, "magnetic_order": "none"}, "notes_on_the_results": {"notes": ["In the vibration at 649 cm⁻¹, with the largest move of an atom taken as 0.1 Å, the first-order changes of length include +0.01 to +0.11 Å for Ga–O (1.83 to 1.92 Å long, and changing most at 1.83) and −0.10 to +0.01 Å for K–O (2.54 to 3.04 Å long, and changing most at 2.67).", "For the three strongest lines, the sites with at least 15% of the kinetic energy are: O2 (87%) in the Ag line at 649 cm⁻¹; O2 (80%) and Ga (20%) in the Bg line at 603 cm⁻¹; O1 (90%) in the Ag line at 586 cm⁻¹. An element's sites are numbered in the structure's order.", "In its harmonic spectrum, by frozen waves, a mode at Γ or on the zone's boundary is too soft, beside the calculation's noise, to be sure of its frequency or that it's real."]}, "run_times": {"this_property": ["r²SCAN DFPT Γ-point phonons, permittivity and Born charges with their ground state (14 atoms, 36 k-points, further k-points of its own for the field's response): 26 s on 16 vCPUs (AMD EPYC).", "r²SCAN DFPT Raman tensors and χ⁽²⁾ with their ground state (14 atoms, 3×3×3 k-mesh, 4×4×4 k-mesh for the density and further k-points of its own for the field's response): 1.7 min on 16 vCPUs (Intel Xeon).", "Together these used 34 vCPU-minutes."]}}